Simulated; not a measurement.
{"formula": "Tl2Ni(H2P2O7)2·2H2O", "space_group": "P-1", "property": "relaxed structure and formation energy", "method": {"name": "r²SCAN+U+rVV10 (U = 2.4 eV on Ni)", "program": "our DFT code", "known_error": "On oxides and halides with a U in our tests, it missed measured formation enthalpies by 0.03 eV per atom and volumes by 2% on average. Its competing phases and elements may have used any of our builds. Put on one zero, their energies agreed within 0.13 meV per atom in nine of ten, but about one magnetic run in fifty ended in another state."}, "notes": ["The values with spin–orbit coupling rest on a further run, with no atom moved and the spins started along c. All the others leave it out. In our tests on six compounds, our DFT code and VASP differed by 0.01 eV per atom on average in the coupling's effect on the formation energy.", "The hull is built from a list of measured and predicted phases of these elements, in the same method. Most of those were relaxed by a learned potential and then loosely by DFT, which in a few left the potential's cell as it was.", "The energies of the metals with a U, and of O₂, F₂ and Cl₂, each have a shift that is fitted to measured formation enthalpies.", "The formation energy leaves out zero-point energy, which matters with so much hydrogen.", "A label such as H1 counts that element's sites, in the structure's order.", "Our list of phases has no other structure of this formula, so none was compared.", "In our tests on oxides of divalent Mn or Ni, the gap in r²SCAN with a U was mostly too narrow, by up to 1.8 eV.", "With spin–orbit coupling a gap in r²SCAN+U+rVV10 is usually too narrow, so it needn't be nearer the real one than the gap without.", "r²SCAN+U+rVV10 can choose the wrong magnetic order, or give one to a crystal that really has none."], "caution": "Some of these results are doubtful; see the notes after them.", "values": {"formation_energy_eV_per_atom": -1.749, "energy_above_hull_meV_per_atom": 0, "band_gap_eV": 4.84, "gap_is_direct": false, "least_direct_gap_eV": 4.92, "density_g_per_cm3": 4.06, "volume_Å3_per_atom": 11.28, "magnetic_order": "ferromagnetic", "kind_of_order_is_decided_in_this_method": false, "net_moment_μB_per_formula_unit": 2.0, "formation_energy_with_spin_orbit_eV_per_atom": -1.736, "band_gap_with_spin_orbit_eV": 4.68, "dimensions_of_bonding": 3, "is_polar": false, "nearest_neighbours_Å": {"H–O": 0.98, "P–O": 1.5, "Ni–O": 2.04, "Tl–O": 2.82}, "neighbours": {"Tl": "9 O at 2.82 to 3.32 Å [2 more O at 3.44 to 3.52 Å]", "Ni": "6 O (2 at 2.04, 2 at 2.05 and 2 at 2.07 Å) [NiO₆ octahedron]", "H1": "1 O at 0.98 Å, facing 1 O at 1.76 Å (O–H···O 174°)", "H2": "1 O at 0.98 Å, facing 1 O at 1.72 Å (O–H···O 177°)", "H3 and H4": "1 O at 1.03 Å, facing 1 O at 1.47 to 1.50 Å (O–H···O 173 to 175°)", "P1 and P2": "4 O at 1.50 to 1.62 Å", "O1": "2 H at 0.98 Å (108° apart), 1 Ni at 2.05 Å and 1 Tl at 3.07 Å (Ni–O–Tl 92°)", "O2": "2 P at 1.60 and 1.62 Å (128° apart) and 1 Tl at 3.27 Å", "O3": "1 P at 1.51 Å, 1 Ni at 2.04 Å (P–O–Ni 135°) and 2 Tl at 2.82 and 3.05 Å", "O4 and O5": "1 H at 1.47 to 1.50 Å (bonded to another atom), 1 P at 1.50 to 1.51 Å and 1 Tl at 3.06 to 3.32 Å (P–O–Tl 87 to 121°)", "O6 and O8": "1 H at 1.03 Å, 1 P at 1.56 to 1.57 Å and 1 Tl at 2.85 to 2.94 Å (P–O–Tl 118 to 155°)", "O7": "1 P at 1.50 Å, 1 Ni at 2.07 Å (P–O–Ni 126°) and 1 Tl at 3.14 Å"}, "shortest_distances_of_other_pairs_Å": {"Tl–P": 3.58, "Tl–Ni": 3.75, "Tl–Tl": 3.92}, "lowest_mixture_of_other_formulas": [{"formula": "TlH2PO4", "space_group": "P2_1/c", "share_of_atoms": 0.516, "formation_energy_eV_per_atom": -1.717, "structure_is_from": "the Materials Project"}, {"formula": "NiH2P2O7", "space_group": "P2_1/c", "share_of_atoms": 0.258, "formation_energy_eV_per_atom": -1.933}, {"formula": "Ni(H2PO4)2·2H2O", "space_group": "P2_1/c", "share_of_atoms": 0.226, "formation_energy_eV_per_atom": -1.591, "structure_is_from": "the Materials Project"}], "energy_above_that_mixture_meV_per_atom": -5}, "structure": {"cell": {"a": 6.87, "b": 7.221, "c": 7.588, "alpha": 80.85, "beta": 70.3, "gamma": 85.49}, "sites": [["Tl", "2i", 0.4102, 0.7844, 0.1981], ["Ni", "1a", 0, 0, 0], ["H", "2i", 0.1117, 0.3312, 0.803], ["H", "2i", 0.1097, 0.1931, 0.6603], ["H", "2i", 0.2406, 0.4681, 0.0513], ["H", "2i", 0.4118, 0.2279, 0.4342], ["P", "2i", 0.1488, 0.2286, 0.2713], ["P", "2i", 0.2689, 0.7027, 0.7372], ["O", "2i", 0.0406, 0.2244, 0.7886], ["O", "2i", 0.0946, 0.7324, 0.6346], ["O", "2i", 0.1842, 0.1104, 0.1162], ["O", "2i", 0.2368, 0.51, 0.8527], ["O", "2i", 0.2238, 0.1455, 0.432], ["O", "2i", 0.2496, 0.4238, 0.184], ["O", "2i", 0.2627, 0.8629, 0.8436], ["O", "2i", 0.4651, 0.7058, 0.558]], "relaxed_in": "r²SCAN+U+rVV10 (U = 2.4 eV on Ni)", "before_relaxation": {"source": "a calculated one from the Materials Project", "space_group": "P-1", "cell": {"a": 7.063, "b": 7.454, "c": 7.723, "alpha": 82.25, "beta": 73.08, "gamma": 86.66}, "sites": [["Tl", "2i", 0.3968, 0.788, 0.2055], ["Ni", "1a", 0, 0, 0], ["H", "2i", 0.1089, 0.321, 0.8056], ["H", "2i", 0.1206, 0.1848, 0.6603], ["H", "2i", 0.2319, 0.4657, 0.0437], ["H", "2i", 0.4321, 0.233, 0.4134], ["P", "2i", 0.1542, 0.2356, 0.2641], ["P", "2i", 0.2539, 0.7015, 0.7488], ["O", "2i", 0.0492, 0.211, 0.7854], ["O", "2i", 0.0812, 0.7349, 0.6456], ["O", "2i", 0.1866, 0.111, 0.1177], ["O", "2i", 0.2319, 0.5096, 0.8491], ["O", "2i", 0.2357, 0.1689, 0.4229], ["O", "2i", 0.2405, 0.4281, 0.1763], ["O", "2i", 0.2466, 0.8512, 0.8653], ["O", "2i", 0.4377, 0.7168, 0.5752]]}}, "notes_on_the_results": {"notes": ["DFT reaches this structure both by itself and after a learned potential has taken the relaxation's first steps. No distortion of lower symmetry was looked for, except any that an order of spins or orbitals brings, so the crystal may be unstable against one.", "Another state ties with parallel spins, which are shown by convention.", "The lowest orders that were compared lie within 1 meV per magnetic atom of each other, so in this method the crystal would order only below about 10 K, if at all, unless other pairs of spins couple more strongly.", "Through its 9 O, Tl shares a face with 1 Ni, edges with 1 Tl and 2 P, and corners with 1 Ni and 5 P. Through its 6 O, Ni shares faces with 2 Tl, and corners with 2 Tl and 4 P. Through its 4 O, P1 shares an edge with 1 Tl, and corners with 3 Tl, 1 Ni and 1 P (P–O–P 128°). Through its 4 O, P2 shares an edge with 1 Tl, and corners with 2 Tl, 1 Ni and 1 P (P–O–P 128°).", "The crystal's strongest bonds, judged by their lengths, formed layers before its relaxation, and now form a three-dimensional network. A bond that joins them, Tl–O, has shortened from 3.31 to 3.05 Å.", "The formation energy is relative to hcp Tl, Ni's fitted energy, H₂ molecules, black P (measured enthalpies usually start from red P or else from white P, which lies higher) and O₂'s fitted energy.", "The relaxed crystal is itself among the listed phases, one from the Materials Project, and the Materials Project or the COD lists a sample in its space group.", "The magnetic order is undecided, since the lowest states are too close to rank with confidence.", "The gap depends on the order: in r²SCAN+U+rVV10 and on the same k-points, another state, with opposed spins and no net moment, has a gap that is 0.06 eV wider.", "Occupations of the d shells' natural orbitals, out of 1 for each spin, with U = 2.4 eV on Ni: Ni, majority 1.00 × 4, 0.99 and minority 1.00 × 3, 0.12, 0.11.", "The band gap is indirect, from the zone-boundary point k = (0.5, 0.5, 0) to the zone-boundary point k = (0, 0.5, 0.5). Both edges of the gap belong to the minority spin. The least direct gap within one spin lies at the zone-boundary point k = (0.5, 0.5, 0.5). Here k is in the reciprocal axes of the conventional cell."]}, "run_times": {"relaxation_and_ground_state": ["The learned potential PET-OMat, first guess at the structure, which DFT may not use (31 atoms): 13 s on 4 vCPUs (Intel Xeon).", "Our DFT code, r²SCAN+U+rVV10 single point, 17 runs: from 7 s (31 atoms, 36 k-points, light settings) to 17 s (62 atoms, 18 k-points, spin-polarised, light settings) on 16 vCPUs (AMD EPYC), summing to 3.8 min.", "Our DFT code, r²SCAN+U+rVV10 relaxation, 6 runs (spin-polarised): from 16 s (31 atoms, 36 k-points, 2 steps) to 77 s (62 atoms, 72 k-points, 2 steps) on 16 vCPUs (AMD EPYC), summing to 4.2 min.", "Our DFT code, r²SCAN+U+rVV10 single point with band energies, 4 runs (31 atoms, spin-polarised): from 13 s (3×3×3 k-mesh, bands at 19 k-points) to 60 s (144 k-points, bands at 126 k-points) on 16 vCPUs (AMD EPYC), summing to 2.5 min.", "Our DFT code, r²SCAN+U+rVV10+SOC single point with band energies, 2 runs (31 atoms, 3×3×3 k-mesh): 2.6 min (bands at 19 k-points) and 13 min (with a search for the band edges over many further k-points) on 16 vCPUs (AMD EPYC).", "Together these used 6.8 vCPU-hours."]}}